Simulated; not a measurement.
{"formula": "SrZn(CN2)2", "space_group": "Cmcm", "property": "phonon spectrum", "method": {"name": "harmonic phonons by finite displacements in r²SCAN", "program": "Our DFT code for the forces and phonopy 4.13 for the interpolation, with our own scripts for the force constants and sums", "known_error": "In our tests of r²SCAN, 11 of 136 crystals with a measured structure had an imaginary mode, and in 7 crystals whose lowest mode was at 20i to 73i cm⁻¹, VASP's lay within 9 cm⁻¹ of it."}, "notes": ["The force constants are from frozen waves at 6 distinct wavevectors, on a superlattice that is at least 7 Å across.", "The LO–TO splitting is from Born charges and ε∞ found by perturbation theory in our DFT code with r²SCAN.", "The optical frequencies at Γ are without the shift of the longitudinal modes.", "The zone's boundary is listed only where a wave doubles the cell.", "The dispersion's lines are in the reciprocal axes of the conventional cell, and run from Γ up to the wave that doubles the primitive cell. A point with * is interpolated, which is least sure for the lowest branches, and can make a real mode imaginary. At ζ = 0 the longitudinal modes have their shift for that direction. On a superlattice under 10 Å across, a low mode with * can be off by half or more, as one was in our test of HfVGe.", "A negative frequency is an imaginary one.", "Wavevectors q are in the reciprocal axes of the conventional cell. After ≡ comes the shortest equivalent one.", "The remaining notes are on the crystal's structure and ground state.", "The gap in r²SCAN is typically 20 to 30% too narrow, by our tests."], "caution": "Some of these results are doubtful; see the notes after them.", "values": {"has_imaginary_modes": true, "most_imaginary_frequency_cm-1": -43, "most_imaginary_at": "Γ", "highest_frequency_cm-1": 2247, "optical_frequencies_at_gamma_cm-1": [-43, 34, 44, 98, 100, 100, 102, 105, 105, 147, 166, 174, 193, 198, 209, 209, 223, 231, 255, 257, 263, 302, 305, 339, 343, 400, 401, 409, 446, 611, 624, 629, 633, 686, 703, 706, 719, 1295, 1300, 1328, 1333, 2058, 2093, 2111, 2246], "highest_longitudinal_frequency_at_gamma_cm-1": 2247, "frequencies_at_zone_boundary_cm-1": {"q = (1, 0, 0) ≡ (0, 1, 0)": [-35, 11, 25, 35, 41, 61, 90, 96, 105, 109, 128, 131, 135, 162, 166, 174, 192, 193, 210, 211, 242, 254, 256, 286, 327, 340, 343, 357, 399, 401, 420, 448, 611, 624, 629, 633, 686, 703, 706, 719, 1298, 1300, 1328, 1333, 2058, 2111, 2244, 2247], "q = (1/2, 1/2, 0)": [-29, 13, 85, 86, 94, 95, 109, 122, 138, 154, 155, 162, 164, 167, 192, 195, 214, 221, 243, 247, 250, 272, 299, 301, 306, 320, 336, 338, 383, 417, 455, 460, 615, 615, 642, 649, 685, 715, 722, 722, 1296, 1296, 1328, 1331, 2035, 2084, 2085, 2100], "q = (0, 0, 1/2)": [46, 46, 64, 64, 77, 77, 81, 81, 93, 93, 147, 147, 177, 177, 181, 181, 195, 195, 195, 195, 256, 256, 261, 261, 300, 300, 391, 391, 399, 399, 400, 400, 620, 620, 631, 631, 705, 705, 708, 708, 1297, 1297, 1331, 1331, 2077, 2077, 2168, 2168], "q = (1, 0, 1/2) ≡ (0, 1, 1/2)": [55, 55, 61, 61, 79, 79, 80, 80, 122, 122, 137, 137, 155, 155, 181, 181, 196, 196, 198, 198, 256, 256, 256, 256, 316, 316, 388, 388, 400, 400, 404, 404, 620, 620, 631, 631, 705, 705, 707, 707, 1297, 1297, 1330, 1330, 2121, 2121, 2151, 2151], "q = (1/2, 1/2, 1/2)": [66, 66, 84, 84, 91, 91, 120, 120, 138, 138, 142, 142, 172, 172, 210, 210, 224, 224, 238, 238, 265, 265, 301, 301, 308, 308, 360, 360, 385, 385, 453, 453, 615, 615, 645, 645, 702, 702, 721, 721, 1296, 1296, 1329, 1329, 2065, 2065, 2084, 2084]}, "dispersion_cm-1": {"(ζ, 0, 0)": {"ζ = 0": [-43, 0, 0, 0, 34, 44, 98, 100, 100, 102, 105, 106, 147, 166, 174, 198, 209, 209, 214, 223, 231, 257, 263, 302, 305, 310, 339, 343, 400, 409, 421, 446, 611, 624, 629, 637, 686, 706, 715, 719, 1295, 1300, 1328, 1333, 2058, 2093, 2111, 2246], "ζ = 1/2*": [-29, 11, 85, 88, 91, 95, 110, 122, 138, 152, 156, 163, 164, 166, 193, 198, 211, 221, 243, 247, 250, 271, 300, 302, 306, 319, 336, 338, 383, 417, 455, 460, 615, 615, 642, 649, 685, 715, 722, 722, 1296, 1296, 1328, 1331, 2035, 2084, 2085, 2099], "ζ = 1": [-35, 11, 25, 35, 41, 61, 90, 96, 105, 109, 128, 131, 135, 162, 166, 174, 192, 193, 210, 211, 242, 254, 256, 286, 327, 340, 343, 357, 399, 401, 420, 448, 611, 624, 629, 633, 686, 703, 706, 719, 1298, 1300, 1328, 1333, 2058, 2111, 2244, 2247]}, "(0, ζ, 0)": {"ζ = 0": [-43, 0, 0, 0, 34, 44, 98, 100, 100, 102, 105, 105, 149, 166, 174, 193, 198, 209, 209, 223, 231, 255, 257, 294, 302, 339, 343, 360, 400, 401, 422, 446, 611, 624, 629, 633, 686, 703, 706, 719, 1298, 1300, 1328, 1333, 2058, 2111, 2244, 2247], "ζ = 1/2*": [-39, 8, 13, 34, 43, 68, 77, 95, 98, 105, 108, 122, 151, 166, 174, 188, 192, 196, 210, 215, 238, 255, 257, 287, 317, 339, 343, 358, 399, 401, 421, 447, 611, 624, 629, 633, 686, 703, 706, 719, 1298, 1300, 1328, 1333, 2058, 2111, 2244, 2247], "ζ = 1": [-35, 11, 25, 35, 41, 61, 90, 96, 105, 109, 128, 131, 135, 162, 166, 174, 192, 193, 210, 211, 242, 254, 256, 286, 327, 340, 343, 357, 399, 401, 420, 448, 611, 624, 629, 633, 686, 703, 706, 719, 1298, 1300, 1328, 1333, 2058, 2111, 2244, 2247]}, "(0, 0, ζ)": {"ζ = 0": [0, 0, 0, 34, 44, 62, 98, 100, 102, 105, 105, 116, 147, 166, 174, 193, 209, 209, 213, 223, 253, 255, 257, 263, 302, 305, 339, 374, 400, 401, 409, 446, 615, 624, 629, 633, 696, 703, 706, 719, 1295, 1300, 1328, 1333, 2059, 2093, 2111, 2246], "ζ = 1/4*": [22, 34, 51, 54, 63, 67, 90, 96, 97, 98, 121, 129, 156, 171, 180, 191, 199, 205, 205, 214, 255, 256, 256, 263, 301, 302, 358, 379, 400, 400, 404, 434, 617, 623, 630, 632, 700, 704, 706, 716, 1296, 1299, 1329, 1332, 2065, 2088, 2125, 2222], "ζ = 1/2": [46, 46, 64, 64, 77, 77, 81, 81, 93, 93, 147, 147, 177, 177, 181, 181, 195, 195, 195, 195, 256, 256, 261, 261, 300, 300, 391, 391, 399, 399, 400, 400, 620, 620, 631, 631, 705, 705, 708, 708, 1297, 1297, 1331, 1331, 2077, 2077, 2168, 2168]}}, "density_of_states": {"bin_width_cm-1": 200, "percent_of_modes": [33, 27, 6, 17, 0, 0, 8, 0, 0, 0, 8, 0], "percent_imaginary": 0.6}, "mean_frequency_cm-1": null, "zero_point_energy_meV_per_atom": null, "vibrational_entropy_J_per_K_mol_atoms": null, "isochoric_heat_capacity_J_per_K_mol_atoms": null}, "structure": {"cell": {"a": 3.601, "b": 19.968, "c": 6.367}, "sites": [["Sr", "4c", 0, 0.3783, 0.25], ["Zn", "4c", 0, 0.1199, 0.25], ["C", "4a", 0, 0, 0], ["C", "4c", 0, 0.7289, 0.25], ["N", "4c", 0, 0.6659, 0.25], ["N", "4c", 0, 0.7889, 0.25], ["N", "8f", 0, 0.0613, 0.506]], "relaxed_in": "r²SCAN", "starting_structure": "a calculated one from the Open Quantum Materials Database"}, "ground_state": {"method": "r²SCAN", "program": "our DFT code", "energy_above_hull_meV_per_atom": 0, "magnetic_order": "none"}, "notes_on_the_results": {"notes": ["There are imaginary modes at 3 of the 6 wavevectors that were calculated. The lowest calculated mode is 43i cm⁻¹ at Γ. It has 50% of its kinetic energy on N, 31% on Sr and 17% on C, and moves the atoms mostly along c. N moves furthest. So the crystal would distort at 0 K, unless zero-point motion prevents it. Heat can make such a structure stable, which harmonic phonons can't show.", "The sums over the modes don't count as values, since they need every mode to be real. With every imaginary mode, which is 0.6% of all, taken as a real one of the same size, the sums over the zone give a mean frequency of 538 cm⁻¹, a zero-point energy of 100.0 meV per atom, and at 298 K an entropy of 21.1 and a heat capacity of 17.0 J/(K·mol of atoms). The lowest gap in the spectrum runs from 460 to 611 cm⁻¹."]}, "run_times": {"this_property": ["Our DFT code, r²SCAN single point (16 atoms, 120 k-points): 15 s on 4 vCPUs (AMD EPYC).", "Our DFT code, r²SCAN single point, 71 runs: from 6 s (16 atoms, 120 k-points) to 42 s (32 atoms, 60 k-points) on 16 vCPUs, summing to 19 min.", "Our DFT code, r²SCAN DFPT permittivity and Born charges with their ground state (16 atoms, 40 k-points, further k-points of its own for the field's response): 15 s on 16 vCPUs (AMD EPYC).", "phonopy, phonon spectrum and thermal properties from given force constants (16 atoms): 4 s on 4 vCPUs (AMD EPYC).", "phonopy, phonon density of states from given force constants (16 atoms): 3 s on 4 vCPUs (AMD EPYC).", "phonopy, phonon dispersion from given force constants (16 atoms): 1 s on 4 vCPUs (AMD EPYC).", "Together these used 5.2 vCPU-hours."]}}